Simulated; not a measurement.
{"formula": "SbPS4", "space_group": "P-1", "property": "point defect", "of": {"defect": "Sb on S's site", "site": ["S", "2i", 0.1953, 0.8671, 0.7469]}, "method": {"name": "r²SCAN+rVV10 supercell at one k-point, searched from several starting structures in PBEsol, corrected for its size, and set against HSE06's band edges", "program": "VASP 6.6.1, with our DFT code for the band edges and the permittivity, and pydefect 0.10.1 for the correction", "known_error": "This sort of defect wasn't checked systematically, but donors' levels deeper than 0.1 eV were 0.4 eV from measured ones on average, and anion vacancies' 0.6 eV; formation energies were 0.5 eV off for Schottky and Frenkel pairs, nearly all in halides, and a like calculation of neutral oxygen vacancies was 0.8 eV off."}, "notes": ["The remaining notes are on the crystal's structure and ground state.", "The gap in r²SCAN+rVV10 is typically 20 to 30% too narrow, by our tests."], "caution": "Some of these results are doubtful; see the notes after them.", "values": {"host_band_gap_eV": 2.75, "stable_charges": [1, 0, -1], "transition_levels": [{"charges": "+1/0", "above_valence_band_eV": 1.13, "below_conduction_band_eV": 1.62}, {"charges": "0/-1", "above_valence_band_eV": 1.26, "below_conduction_band_eV": 1.49}], "formation_energy_with_fermi_level_at_valence_band_top_eV": {"+1": 0.21, "0": 1.34, "-1": 2.6}, "formation_energy_with_fermi_level_in_mid_gap_eV": 1.23, "growth_for_these_energies": {"favours_the_defect": "most", "chemical_potentials_from_elements_at_0_K_eV": {"Sb": -0.13, "S": -0.44}, "in_equilibrium_with": ["elemental P", "solid Sb₂S₃ from the Materials Project"]}, "opposite_growth": {"chemical_potentials_from_elements_at_0_K_eV": {"Sb": -1.12, "S": 0.0}, "in_equilibrium_with": ["elemental S", "solid P₂S₇ from the Materials Project"], "adds_to_formation_energy_eV": 1.44}, "unpaired_electrons": {"+1": 0, "0": 1, "-1": 0}, "capture_of_a_carrier": {"charge_before": 0, "captures": "electron", "zero_phonon_line_eV": 1.49, "relaxation_energy_eV": 0.6, "mean_phonon_energy_meV": 23, "huang_rhys_factor": 25.6, "classical_barrier_to_nonradiative_capture_eV": 0.33, "emission_peak_if_radiative_eV": 0.89, "emission_width_at_300_K_eV": 0.43}}, "structure": {"cell": {"a": 6.322, "b": 13.014, "c": 22.477, "alpha": 89.91, "beta": 90.07, "gamma": 93.39}, "sites": [["Sb", "2i", 0.085, 0.4965, 0.3203], ["Sb", "2i", 0.1194, 0.773, 0.0878], ["Sb", "2i", 0.1436, 0.9837, 0.342], ["Sb", "2i", 0.3522, 0.9945, 0.8212], ["Sb", "2i", 0.385, 0.2706, 0.5869], ["Sb", "2i", 0.4142, 0.4834, 0.8418], ["P", "2i", 0.066, 0.4323, 0.1751], ["P", "2i", 0.114, 0.7965, 0.4467], ["P", "2i", 0.1411, 0.023, 0.1287], ["P", "2i", 0.3572, 0.9337, 0.6752], ["P", "2i", 0.3999, 0.2946, 0.9451], ["P", "2i", 0.4267, 0.5197, 0.6295], ["S", "2i", 0.0066, 0.5787, 0.1997], ["S", "2i", 0.0317, 0.76, 0.3612], ["S", "2i", 0.0502, 0.9126, 0.1895], ["S", "2i", 0.1194, 0.9032, 0.8997], ["S", "2i", 0.1548, 0.1983, 0.5022], ["S", "2i", 0.1578, 0.9253, 0.6037], ["S", "2i", 0.189, 0.1911, 0.9845], ["S", "2i", 0.2133, 0.6468, 0.8476], ["S", "2i", 0.2424, 0.6308, 0.6615], ["S", "2i", 0.1953, 0.8671, 0.7469], ["S", "2i", 0.2645, 0.4458, 0.5601], ["S", "2i", 0.2671, 0.4364, 0.943], ["S", "2i", 0.211, 0.3665, 0.2474], ["S", "2i", 0.282, 0.938, 0.4431], ["S", "2i", 0.2838, 0.9471, 0.0599], ["S", "2i", 0.2626, 0.424, 0.1036], ["S", "2i", 0.301, 0.6949, 0.4873], ["S", "2i", 0.2962, 0.4068, 0.3998], ["S", "2i", 0.3539, 0.1345, 0.1595], ["S", "2i", 0.3331, 0.7017, 0.0025], ["S", "2i", 0.3852, 0.1469, 0.348], ["S", "2i", 0.4526, 0.0795, 0.7004], ["S", "2i", 0.4726, 0.2599, 0.8594], ["S", "2i", 0.4906, 0.409, 0.6901]], "relaxed_in": "r²SCAN+rVV10", "starting_structure": "a measured one from the Crystallography Open Database"}, "ground_state": {"method": "r²SCAN+rVV10", "program": "our DFT code", "energy_above_hull_meV_per_atom": 0, "magnetic_order": "none"}, "notes_on_the_results": {"notes": ["Charges from +1 to −1 were calculated, in a supercell of 144 atoms whose images lie 12.6 Å apart. There, at one mean-value k-point, away from Γ, VASP relaxed twelve defect structures with PBEsol, and then, with r²SCAN+rVV10, the best at each charge that the defect held. A relaxation stops, often at its first step in the second functional, once it is predicted to gain under 4 meV more in the first or 8 meV in the second, and that gain is counted. One that runs out of steps may have up to 50 meV left. The size correction (after Kumagai and Oba) uses a static permittivity of 7 to 22 by axis. Of three sites it is on the one that is lowest at a charge of −1, by 0.19 and 0.50 eV in PBEsol. Its other charges were started only there, and on another site its levels may differ. Of the 24 sites that S has, only three were calculated.", "Aligned by the mean electrostatic potential, HSE06's valence-band top lies 0.31 eV below r²SCAN+rVV10's, and its conduction-band bottom 0.25 eV above r²SCAN+rVV10's, whose gap is 2.19 eV with the supercell's settings. These values leave out spin–orbit coupling, which narrows the ground state's gap by 0.04 eV. Unless it is said below, a deep level stays put while those edges move, so its depth changes by that edge's shift.", "At a charge of −1, it has 1 P at 2.51 Å and 2 Sb at 2.85 to 3.04 Å, where S had 1 P at 2.07 Å and 1 Sb at 2.52 Å, and lies 0.5 Å off the site. At a charge of 0, with one unpaired electron and 60% of the atoms' spin on one Sb, it has 1 P at 2.53 Å and 1 Sb at 2.84 Å, where S had 1 P at 2.07 Å and 1 Sb at 2.52 Å, and lies 0.5 Å off the site. At a charge of +1, it has 1 P at 2.59 Å, 1 S at 2.61 Å and 1 Sb at 2.83 Å, where S had 1 P at 2.07 Å and 1 Sb at 2.52 Å, and lies 0.6 Å off the site, and 2 S atoms have moved 0.7 to 1.0 Å off their sites.", "At a charge of 0 the defect can capture an electron from the conduction-band bottom, which frees 1.49 eV. The atoms then move, by 7.5 amu^½ Å in mass-weighted distance, and give 0.60 eV to phonons, so the emission peaks at 0.89 eV. Of that relaxation, 0.12 eV is the correction for the cell's size, mostly for the ions' polarisation beyond it. The motion and its forces are only those within the cell. By the forces that set off that motion, the phonons' mean energy is 23 meV, and so the Huang–Rhys factor is 26. That makes the band 0.28 eV wide at half its height in the cold, and 0.43 eV at 300 K. The two states' parabolas cross 0.33 eV up, which is the classical barrier to capture without light. Any error in HSE06's gap passes into these energies. Stiff modes rule the phonons' mean energy, so the Huang–Rhys factor is a lower bound. The electron is taken from its band's edge, though by this method it first traps itself in this crystal, by 0.27 eV, which would lower the zero-phonon line by as much. In our tests in GaN, this method's emission peaks were 0.15 to 0.9 eV too low.", "With the Fermi level less than 0.14 eV below the conduction-band bottom its energy is below zero, so it would form until it had pushed the Fermi level back.", "The charge 0 is stable by only 0.07 eV, which is within this method's error, so it may not be stable at all. Only the nearest neighbours are listed, so longer bonds may be left out. HSE06 often makes so wide a gap too narrow, by a few tenths of an eV or, in the widest, by over 2 eV, so levels may lie further from one edge or both than is given, and one just inside the true gap may be missed. The edges' error also passes into the formation energies of charged states, and of those with a shallow or localised carrier."]}, "run_times": {"this_property": ["Our DFT code, r²SCAN single point, 2 runs (72 atoms): 3 s (6 k-points) and 3 s (24 k-points) on one H100 GPU.", "Our DFT code, r²SCAN single point with band energies, 3 runs (72 atoms, 6 k-points): from 24 s (bands at 14 k-points) to 55 s (bands at 32 k-points) on 16 vCPUs (AMD EPYC), summing to 2.2 min.", "Our DFT code, r²SCAN single point with band energies (72 atoms, 12 k-points, bands at 4 k-points): 4 s on one H100 GPU.", "Our DFT code, HSE06 single point (72 atoms, 4 k-points): 5.5 min on 32 vCPUs (AMD EPYC).", "Our DFT code, r²SCAN DFPT Γ-point phonons, permittivity and Born charges with their ground state (72 atoms, 8 k-points, further k-points of its own for the field's response): 53 min on 16 vCPUs (Intel Xeon).", "pydefect, finite-size charge corrections, 13 runs: 3 to 4 s each on 4 vCPUs, summing to 43 s.", "Its runs, timed or not, include those on the perfect crystal, and any on an element, but not those behind its hull of competing phases."]}}